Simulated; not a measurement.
{"formula": "SrLaBr5", "space_group": "P2_1/m", "property": "refractive index and optical absorption", "method": {"name": "r²SCAN+rVV10 by independent particles, moved to HSE06's gap, without excitons, local fields, phonons or spin–orbit coupling", "program": "dft", "known_error": "In our tests on 54 crystals with direct gaps over 1.2 eV, it missed the refractive index measured below the gap by 3% on average, while Abbe numbers were about a quarter too high, and absorption near the edge was often only half the measured."}, "notes": ["r²SCAN+rVV10 misplaces the f levels of La, so the transitions from or to them are unreliable.", "The onsets rest on HSE06's gap, which is too narrow in such halides, and leave out excitons, which lower a real edge and so take back part of that error. In our tests on five, that gap lay from 1.5 eV under the measured edge of absorption to 0.3 above it.", "The remaining notes are on the crystal's structure and ground state.", "The gap of a halide in r²SCAN+rVV10 is typically 25 to 35% too narrow, by our tests."], "caution": "Some of these results are doubtful; see the notes after them.", "structure": {"cell": {"a": 7.888, "b": 4.44, "c": 13.519, "beta": 88.35}, "sites": [["Sr", "2e", 0.0573, 0.25, 0.1484], ["La", "2e", 0.5723, 0.25, 0.6557], ["Br", "2e", 0.1632, 0.25, 0.9282], ["Br", "2e", 0.3096, 0.25, 0.4844], ["Br", "2e", 0.6574, 0.25, 0.2845], ["Br", "2e", 0.6423, 0.25, 0.8674], ["Br", "2e", 0.9451, 0.25, 0.6728]], "relaxed_in": "r²SCAN+rVV10", "starting_structure": "a calculated one from the Materials Project"}, "values": {"refractive_index_at_long_wavelengths": 1.88, "electronic_permittivity": 3.52, "refractive_index_at_589_nm": 1.92, "refractive_index_at_589_nm_by_polarisation": {"at 37° from a": 1.91, "along b": 1.91, "at 35° from c": 1.93}, "birefringence_at_long_wavelengths": 0.021, "birefringence_at_589_nm": 0.024, "abbe_number": 28, "onset_of_direct_absorption_at_1_per_μm_eV": 4.4, "onset_above_band_gap_eV": 0.32, "onset_of_direct_absorption_at_10_per_μm_eV": 4.97, "direct_absorption_at_589_nm_per_μm": 0, "efficiency_of_an_ideal_solar_cell_0.5_μm_thick_by_direct_absorption_percent": 0.0}, "ground_state": {"method": "r²SCAN+rVV10", "program": "dft", "energy_above_hull_meV_per_atom": 82, "magnetic_order": "none"}, "notes_on_the_results": {"notes": ["Every transition is moved up by 0.91 eV, which makes the least direct gap 4.09 eV, as in HSE06. That is also its band gap, to within 0.02 eV.", "The transition across r²SCAN+rVV10's least direct gap, at Γ, is weak: its Kane energy 2|p|²/m is 0.10 eV, as a mean over polarisations. The first transition at that point whose mean Kane energy is 1 eV or more lies 1.95 eV higher.", "Direct absorption that is under 1 per μm, but can still matter in a thick piece, begins at the least direct gap of 4.09 eV.", "Some polarisation reaches 1 per μm at 4.11 eV, but from 4.17 to 4.36 eV none does, and only at 4.52 eV do they all. The first polarisation lies at 29° from c and the last along b, 90° apart. In between, the strongest absorption falls back to 0.45 per μm, at 4.26 eV.", "Up to 11 eV, the mean ε₂, smoothed by 0.1 eV, has peaks of 1.8 at 5.5 eV and 6.0 at 7.8 eV.", "Spin–orbit coupling, which is left out, narrows the band gap by 0.08 eV, and may move the onsets by as much.", "A weaker band lies below the main absorption, and the onset at 1 per μm may be either's.", "The remaining notes are on the crystal's structure and ground state.", "The crystal's strongest bonds, judged by their lengths, formed layers before its relaxation, and now form a three-dimensional network.", "Another structure of this formula, one from Alexandria in space group P2_1/m too but with its atoms arranged differently, lies 50 meV per atom below the crystal."]}, "run_times": {"this_property": ["HSE06 single point with band energies (14 atoms, 18 k-points, bands at 6 k-points): 29 s on 16 vCPUs (Intel Xeon).", "r²SCAN+rVV10 single point with independent-particle optics (14 atoms, 32 k-points, 172 bands, k·p interpolation between the k-points): 2.0 min on 4 vCPUs (Intel Xeon).", "r²SCAN+rVV10 single point with independent-particle optics (14 atoms, 32 k-points, 1 k-point for the optics, 68 empty bands): 85 s on 4 vCPUs (Intel Xeon).", "Together these used 22 vCPU-minutes."]}}